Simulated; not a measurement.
{"formula": "TiCo2Ga5", "space_group": "I4/mmm", "property": "magnetic ground state among collinear orders", "method": {"name": "r²SCAN", "program": "dft", "known_error": "On metals of V to Ni other than oxides and halides in our tests, it told rightly whether a magnet has a net moment or is an antiferromagnet in 82 of 96, made strong magnets' net moments 14% too large on average, and gave moments to 13 of 22 that have no magnetic order. Its competing phases and elements may have used any of our builds. Put on one zero, their energies agreed within 0.13 meV per atom in nine of ten, but about one magnetic run in fifty ended in another state."}, "notes": ["The moments are spins alone, and a site's is that within a sphere whose radius is about 0.4 of its atom's shortest bond.", "The polarisation is averaged over about 0.1 eV.", "Moments that are too large can reverse the polarisation's sign, as they do in iron.", "r²SCAN puts the magnetic metals Cr, Fe and Co too low in energy beside many of their compounds, so one that has been made can seem unstable, most of all where that element is among its competing phases.", "In our tests r²SCAN made most magnetic metals' net moments too large, a few by over half. A weak moment can be several times too large, and even a large one may not be real."], "caution": "Some of these results are doubtful; see the notes after them.", "values": {"magnetic_order": "ferromagnetic", "kind_of_order_is_decided_in_this_method": false, "net_moment_μB_per_formula_unit": 0.71, "magnetisation_T": 0.076, "site_moments_μB": {"Ti": 0.18, "Co": 0.32}, "spin_polarisation_at_fermi_level_percent": 22, "list_of_orders": [{"order": "parallel spins (0.1 μB on Ti)", "energy_meV_per_magnetic_atom": 0}, {"order": "spins opposed in half of the Co–Co pairs at 2.74 Å and all at 7.00 Å (no moment on Ti)", "energy_meV_per_magnetic_atom": 4.1}, {"order": "spins opposed in half of the Co–Co pairs at 2.74 Å and none at 7.00 Å (no moment on Ti)", "energy_meV_per_magnetic_atom": 4.4}, {"order": "no moments", "energy_meV_per_magnetic_atom": 4.7}]}, "structure": {"cell": {"a": 3.859, "c": 14.589}, "sites": [["Ti", "2a", 0, 0, 0], ["Co", "4e", 0, 0, 0.2397], ["Ga", "2b", 0, 0, 0.5], ["Ga", "8g", 0, 0.5, 0.1447]], "relaxed_in": "r²SCAN", "starting_structure": "a guess, made by putting other elements into a known structure and scaling its cell"}, "ground_state": {"method": "r²SCAN", "program": "dft", "energy_above_hull_meV_per_atom": 46}, "notes_on_the_results": {"notes": ["By their coarse meshes of k-points, the list's energies can be several meV off.", "The magnetic order is undecided, since the lowest states are too close to rank with confidence. One of them has no moments, and the values are for another. DFT often gives a metal weak moments that the real one lacks, so this one's may not be real.", "This is the lowest state found from nine collinear starts. The list's distances and energies, per Ti or Co atom, are from rougher runs with fewer k-points, on the structure relaxed from parallel spins. With the two compared states relaxed and with the full k-points, the best other state, which has no moments, lies 3.1 meV per Ti or Co atom higher."]}}